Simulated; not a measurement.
{"formula": "LiZnP", "space_group": "F-43m", "property": "the band gap in LAK, TASK, mTASK or HLE17, semilocal stand-ins for a hybrid", "method": {"name": "a meta-GGA made for gaps, starting from the crystal as relaxed in r²SCAN", "program": "VASP 6.6.1", "settings": {"functional": "HLE17"}, "run_in": "HLE17", "in_general": "Each meta-GGA is self-consistent on the ground state's structure and magnetic order, without spin–orbit coupling. In our tests against measured gaps, mean errors for s–p semiconductors and wide-gap insulators were: TASK +0.1 and −0.5 eV, mTASK +0.4 and +0.5, LAK −0.2 and −2.4, HLE17 −0.3 and −1.7, and r²SCAN −0.6 and −2.5. All were low for oxides with empty d shells, and TASK averaged −0.7 in oxides and fluorides. VASP gives the levels, and our own scripts find the band edges. Any check in GPAW calls Libxc through a wrapper of our own for LAK and HLE17, and makes some of its PAW files afresh.", "caveats": ["HLE17's authors scaled its exchange and correlation empirically, partly to match semiconductors' measured band gaps, and this crystal may have been among those used."]}, "values": {"band_gap_in_HLE17_in_eV": 2.21, "excess_of_the_least_direct_gap_over_the_band_gap_in_HLE17_in_eV": 0}, "structure": {"cell": {"a": 5.705}, "sites": [["Li", "4a", 0, 0, 0], ["Zn", "4b", 0.5, 0.5, 0.5], ["P", "4c", 0.25, 0.25, 0.25]], "relaxed_in": "r²SCAN", "starting_structure": "a measured one from the Crystallography Open Database"}, "notes_on_the_results": {"notes": ["Band gap in HLE17, by VASP, on the structure that r²SCAN gave: 2.21 eV, direct, at Γ.", "Band gap in r²SCAN itself, by our DFT code in the ground state: 1.58 eV, indirect, from Γ to X."]}, "run_times": {"this_calculation": ["VASP, HLE17 ground state and band-edge search (3 atoms, 6×6×6 k-mesh): 27 s on 16 vCPUs (Intel Xeon)."]}}